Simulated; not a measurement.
{"formula": "BiIn3Te6", "space_group": "P2_1/m", "property": "point defect", "of": {"defect": "Te on Bi's site"}, "method": {"name": "r²SCAN+rVV10 supercell at one k-point, searched from several starting structures in PBEsol, corrected for its size, and set against HSE06's band edges", "program": "VASP 6.6.1, with our DFT code for the band edges and the permittivity, and pydefect 0.10.1 for the correction", "known_error": "This sort of defect wasn't checked systematically, but donors' levels deeper than 0.1 eV were 0.4 eV from measured ones on average, and anion vacancies' 0.6 eV; formation energies were 0.5 eV off for Schottky and Frenkel pairs, nearly all in halides, and a like calculation of neutral oxygen vacancies was 0.8 eV off; those tests had no host whose gap r²SCAN closes."}, "notes": ["Charges from +1 to −1 were calculated, in a supercell of 60 atoms whose images lie 12.5 Å apart. There, at one mean-value k-point, away from Γ, VASP relaxed eleven defect structures with PBEsol, and then, with r²SCAN+rVV10, the best at each charge that the defect held. A relaxation stops, often at its first step in the second functional, once it is predicted to gain under 4 meV more in the first or 8 meV in the second, and that gain is counted. One that runs out of steps may have up to 50 meV left. The size correction (after Kumagai and Oba) uses a static permittivity of 19 to 107 by axis, from our DFT code's perturbation theory with r²SCAN. That functional gives this crystal a direct gap of only 0.51 eV, so the permittivity is a rough one, from a coarse k-mesh that avoids the points of high symmetry.", "Only the nearest neighbours are listed, so longer bonds may be left out.", "The remaining notes are on the crystal's structure and ground state.", "Without spin–orbit coupling, the gap in r²SCAN+rVV10 of a compound of Pb, Bi or Po can be far wider than the real one, as it is in PbTe and Bi₂Te₃."], "caution": "Some of these results are doubtful; see the notes after them.", "values": {"host_band_gap_eV": 0.24, "stable_charges": [1, 0], "further_charges_may_be_stable": true, "transition_levels": [{"charges": "+1/0", "above_valence_band_eV": null, "below_conduction_band_eV": null}], "formation_energy_with_fermi_level_at_valence_band_top_eV": {"+1": 0.0, "0": null}, "formation_energy_with_fermi_level_in_mid_gap_eV": 0.12, "growth_for_these_energies": {"favours_the_defect": "most", "chemical_potentials_from_elements_at_0_K_eV": {"Te": -0.01, "Bi": -0.65}, "in_equilibrium_with": ["the phases into which the crystal would decompose, in its place", "solid Bi₂Te₃ from the Materials Project", "solid In₂Te₃ from our own calculations", "solid In₂Te₅ from the Materials Project"]}, "opposite_growth": {"chemical_potentials_from_elements_at_0_K_eV": {"Te": -0.28, "Bi": -0.26}, "in_equilibrium_with": ["the phases into which the crystal would decompose, in its place", "solid Bi₂Te₃ from the Materials Project", "solid In₂Te₃ from our own calculations", "solid In₇Te₁₀ from the Materials Project"], "adds_to_formation_energy_eV": 0.65}}, "structure": {"cell": {"a": 12.458, "b": 4.265, "c": 13.889, "beta": 116.92}, "sites": [["Bi", "2e", 0.2268, 0.25, 0.2398], ["In", "2e", 0.2086, 0.25, 0.9373], ["In", "2e", 0.4576, 0.25, 0.6641], ["In", "2e", 0.8454, 0.25, 0.3108], ["Te", "2e", 0.0066, 0.25, 0.7225], ["Te", "2e", 0.2067, 0.25, 0.5665], ["Te", "2e", 0.4352, 0.25, 0.1875], ["Te", "2e", 0.6366, 0.25, 0.5903], ["Te", "2e", 0.6503, 0.25, 0.1016], ["Te", "2e", 0.8723, 0.25, 0.961]], "relaxed_in": "r²SCAN+rVV10", "starting_structure": "a calculated one from the Alexandria database"}, "ground_state": {"method": "r²SCAN+rVV10", "program": "our DFT code", "energy_above_hull_meV_per_atom": 69, "magnetic_order": "none"}, "notes_on_the_results": {"notes": ["Aligned by the mean electrostatic potential, HSE06's valence-band top lies 0.12 eV below r²SCAN+rVV10's, and its conduction-band bottom 0.07 eV above r²SCAN+rVV10's, whose gap is 0.05 eV with the supercell's settings. Spin–orbit coupling is left out, and may narrow that gap by up to about 1 eV. Unless it is said below, a deep level stays put while those edges move, so its depth changes by that edge's shift.", "The level (+1/0) isn't settled: at a charge of 0, not every starting structure settled in the search for a distortion that traps its electron. It isn't known whether the defect can turn negative.", "At a charge of +1, it has 5 Te at 2.95 to 3.18 Å, where Bi had 5 Te at 3.00 to 3.28 Å.", "These energies put the crystal 69 meV per atom above its competing phases of other formulas, so it is taken as level with them, which narrows the chemical potentials' range or fixes them.", "These further numbers aren't settled. By r²SCAN+rVV10's own states, at +1, 0 and −1, (+1/0) lies 0.17 eV inside the conduction band. A carrier in a wide orbital is counted from its band edge there, and moves with it from r²SCAN to HSE06. The energy of so spread an electron depends on the cell. At its one k-point, the perfect crystal's lowest empty level lies 0.32 eV above the conduction-band bottom.", "These numbers aren't settled, and are only for information. With the Fermi level at the valence-band top, the formation energy came out at 0.24 eV or less at a charge of 0. A bound isn't a run's energy, but that of the next charge with a weakly bound carrier added.", "With the Fermi level at the valence-band top, the formation energy is 0.66 eV at a charge of −1. By these runs that charge is never stable, and in a larger cell the defect may not keep it.", "No growth is in equilibrium with so unstable a crystal. Its own atoms' chemical potentials are on average 0.07 eV higher than those that are used, and one element's may be many times that, which would shift the formation energies, but not the levels.", "The remaining notes are on the crystal's structure and ground state.", "Spin–orbit coupling takes the ground state's density of states at the Fermi level from 0.00 to 0.02 per eV per atom."]}, "run_times": {"this_property": ["Our DFT code, r²SCAN single point (20 atoms, 18 k-points): 22 s on 4 vCPUs (AMD EPYC).", "Our DFT code, r²SCAN single point (20 atoms, 70 k-points): 16 s on 16 vCPUs (AMD EPYC).", "Our DFT code, r²SCAN single point with band energies, 4 runs (20 atoms, 40 k-points): from 16 s (bands at 15 k-points) to 37 s (bands at 83 k-points) on 16 vCPUs (AMD EPYC), summing to 91 s.", "Our DFT code, HSE06 single point with band energies, 5 runs (20 atoms, 18 k-points): from 5.8 min (bands at 10 k-points) to 11 min (bands at 6 k-points) on 32 vCPUs, summing to 41 min.", "Our DFT code, r²SCAN single point with band energies (20 atoms, 48 k-points, bands at 4 k-points): 16 s on 16 vCPUs (AMD EPYC).", "Our DFT code, r²SCAN DFPT permittivity and Born charges with their ground state (20 atoms, 15 k-points): 6.9 min on 16 vCPUs (AMD EPYC).", "Our DFT code, r²SCAN DFPT Γ-point phonons with their ground state (20 atoms, 15 k-points): 40 min on 16 vCPUs (AMD EPYC).", "pydefect, finite-size charge corrections, 10 runs: 2 to 3 s each on 4 vCPUs (AMD EPYC), summing to 28 s.", "Its runs, timed or not, include those on the perfect crystal, and any on an element, but not those behind its hull of competing phases."]}}